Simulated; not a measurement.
{"series": "Capture at the levels of Al_Si–As_Si in α-quartz SiO₂", "what_changes": "the charge", "about": "These values are gathered from the members' own records, and the series may have further members that aren't given here. A pair of members is compared in the methods that have both. The methods disagree on it if two put it in opposite orders, each by more than any stated margin, and it's otherwise too close to tell if one is within that margin. Signs are counted likewise. A percentage is null where the mean size is within the margin. Agreement between methods doesn't show that they're right.", "quantities": [{"quantity": "the level above the valence band, in eV", "methods_and_checks": ["DFT, in supercells of 120 to 224 sites, with the screened hybrid HSE06, r²SCAN with 1/ε∞ of exact exchange (DD-r²SCAN), the middle-range hybrid HISS and plain r²SCAN. Each has its own band edges and its own curves, along the line between the two charges' minima. A small v is a vacancy. HSE06's levels passed their lab check, missing 55 measured ones, mostly in Si, Ge and GaN, by 0.13 eV on average (10% of the gap), while HISS's and r²SCAN's failed it. HSE06's differences within a host missed by 0.14 eV, nearly their own mean size, its only three in oxides were about 0.4 eV too shallow, and no gate oxide or silicon nitride was checked."], "members": [{"member": "(+1/0)", "note": "Its own record has further notes.", "HSE06": 0.45, "DD-r²SCAN": 2.14, "HISS": 1.01, "r²SCAN": 0.01}, {"member": "(0/-1)", "note": "-1 is never the stable charge. Its own record has further notes.", "HSE06": 5.63, "DD-r²SCAN": 7.48, "HISS": 6.53, "r²SCAN": 4.57}, {"member": "(-1/-2)", "note": "-1 is never the stable charge. Its own record has further notes.", "HSE06": 5.41, "DD-r²SCAN": 7.3, "HISS": 6.17, "r²SCAN": 4.54}], "agreement": {"margin": 0.03, "all methods": {"on_each_member's_sign": {"disagree": 0}, "on_each_pair's_order": {"disagree": 0}}, "DD-r²SCAN against HSE06": {"on_each_member's_sign": {"agree": 3, "disagree": 0}, "on_each_pair's_order": {"agree": 3, "disagree": 0}, "mean_difference": 1.81, "mean_absolute_difference_as_percent_of_the_mean_size": 47.3, "mean_absolute_difference_in_changes_between_members_as_percent_of_their_mean_size": 3.9}, "HISS against HSE06": {"on_each_member's_sign": {"agree": 3, "disagree": 0}, "on_each_pair's_order": {"agree": 3, "disagree": 0}, "mean_difference": 0.74, "mean_absolute_difference_as_percent_of_the_mean_size": 19.3, "mean_absolute_difference_in_changes_between_members_as_percent_of_their_mean_size": 6.6}, "r²SCAN against HSE06": {"on_each_member's_sign": {"disagree": 0}, "on_each_pair's_order": {"disagree": 0}, "mean_difference": -0.79, "mean_absolute_difference_as_percent_of_the_mean_size": 20.6, "mean_absolute_difference_in_changes_between_members_as_percent_of_their_mean_size": 12.0}}}, {"quantity": "the mean of the two charges' relaxation energies, in eV", "methods_and_checks": ["DFT, in supercells of 120 to 224 sites, with the screened hybrid HSE06, r²SCAN with 1/ε∞ of exact exchange (DD-r²SCAN), the middle-range hybrid HISS and plain r²SCAN. Each has its own band edges and its own curves, along the line between the two charges' minima. A small v is a vacancy. These missed their lab check: 20 in HSE06, mostly in GaN, were too large by 0.17 eV on average (53% of their mean), as an offset and not a factor, though changes within a host were good to 28%."], "members": [{"member": "(+1/0)", "note": "Its own record has further notes. HSE06's and r²SCAN's rest on an extended curve.", "HSE06": 1.05, "DD-r²SCAN": 1.65, "HISS": 1.49, "r²SCAN": 0.59}, {"member": "(0/-1)", "note": "-1 is never the stable charge. Its own record has further notes. In r²SCAN the relaxation energy of Al_Si–As_Si(-1) is from a calculated point that the curves leave out, where the carrier has partly spread.", "HSE06": 2.6, "DD-r²SCAN": 3.04, "HISS": 2.93, "r²SCAN": 2.45}, {"member": "(-1/-2)", "note": "-1 is never the stable charge. Its own record has further notes.", "HSE06": 1.74, "DD-r²SCAN": 1.91, "HISS": 1.89, "r²SCAN": 1.64}], "agreement": {"margin": 0.03, "all methods": {"on_each_member's_sign": {"agree": 3, "disagree": 0}, "on_each_pair's_order": {"agree": 3, "disagree": 0}}, "DD-r²SCAN against HSE06": {"on_each_member's_sign": {"agree": 3, "disagree": 0}, "on_each_pair's_order": {"agree": 3, "disagree": 0}, "mean_difference": 0.403, "mean_absolute_difference_as_percent_of_the_mean_size": 22.4, "mean_absolute_difference_in_changes_between_members_as_percent_of_their_mean_size": 27.7}, "HISS against HSE06": {"on_each_member's_sign": {"agree": 3, "disagree": 0}, "on_each_pair's_order": {"agree": 3, "disagree": 0}, "mean_difference": 0.307, "mean_absolute_difference_as_percent_of_the_mean_size": 17.1, "mean_absolute_difference_in_changes_between_members_as_percent_of_their_mean_size": 18.7}, "r²SCAN against HSE06": {"on_each_member's_sign": {"agree": 3, "disagree": 0}, "on_each_pair's_order": {"agree": 3, "disagree": 0}, "mean_difference": -0.237, "mean_absolute_difference_as_percent_of_the_mean_size": 13.2, "mean_absolute_difference_in_changes_between_members_as_percent_of_their_mean_size": 23.2}}}, {"quantity": "the classical barrier to capturing an electron, in eV, where the level is in the gap and the curves give one under 2.5", "methods_and_checks": ["DFT, in supercells of 120 to 224 sites, with the screened hybrid HSE06, r²SCAN with 1/ε∞ of exact exchange (DD-r²SCAN), the middle-range hybrid HISS and plain r²SCAN. Each has its own band edges and its own curves, along the line between the two charges' minima. A small v is a vacancy. These missed their lab check: half of 16 in HSE06 were 0.12 to 2.3 eV where the measured activation energy is under 0.09, so a high one doesn't show that the real capture is slow."], "members": [{"member": "(+1/0)", "note": "Its own record has further notes. HSE06's is over 2.5."}, {"member": "(0/-1)", "note": "-1 is never the stable charge. Its own record has further notes. r²SCAN's rests on an extended curve.", "HSE06": 0.01, "DD-r²SCAN": 0.03, "HISS": 0.03}, {"member": "(-1/-2)", "note": "-1 is never the stable charge. Its own record has further notes.", "HSE06": 0.04, "HISS": 0.07, "r²SCAN": 0.01}]}, {"quantity": "the classical barrier to capturing a hole, in eV, where the level is in the gap and the curves give one under 2.5", "methods_and_checks": ["DFT, in supercells of 120 to 224 sites, with the screened hybrid HSE06, r²SCAN with 1/ε∞ of exact exchange (DD-r²SCAN), the middle-range hybrid HISS and plain r²SCAN. Each has its own band edges and its own curves, along the line between the two charges' minima. A small v is a vacancy. These missed their lab check: half of 16 in HSE06 were 0.12 to 2.3 eV where the measured activation energy is under 0.09, so a high one doesn't show that the real capture is slow."], "members": [{"member": "(+1/0)", "note": "Its own record has further notes. HSE06's, HISS's and r²SCAN's rest on an extended curve.", "HSE06": 0.05, "HISS": 0.03}, {"member": "(0/-1)", "note": "-1 is never the stable charge. Its own record has further notes."}, {"member": "(-1/-2)", "note": "-1 is never the stable charge. Its own record has further notes. HSE06's is over 2.5."}]}]}